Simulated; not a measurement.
{"formula": "Ca3V2Si3O12", "space_group": "P-1", "property": "magnetic ground state among collinear orders", "method": {"name": "r²SCAN+U (U = 1 eV on V)", "program": "dft", "known_error": "On oxides and halides with a U in our tests, it told rightly whether a magnet has a net moment or is an antiferromagnet in 158 of 184, missed measured ordered moments by 0.3 μB on average, and gave an order to 10 of 11 that really have none. Its competing phases and elements may have used one too. Put on one zero, their energies agreed within 0.13 meV per atom in nine of ten, but about one magnetic run in fifty ended in another state."}, "notes": ["The moments are spins alone, and a site's is that within a sphere whose radius is about 0.4 of its atom's shortest bond.", "A label such as V6 counts that element's sites, in the structure's order.", "In our tests on oxides, the gap in r²SCAN with a U missed measured ones by 0.5 eV on average, and was about as often too wide as too narrow.", "With a U, an order of the d orbitals can distort a crystal far more than it really does."], "caution": "Some of these results are doubtful; see the notes after them.", "structure": {"cell": {"a": 10.438, "b": 10.456, "c": 10.463, "alpha": 109.35, "beta": 109.55, "gamma": 109.42}, "sites": [["Ca", "2i", 0.1234, 0.2468, 0.3733], ["Ca", "2i", 0.1233, 0.3751, 0.7495], ["Ca", "2i", 0.2504, 0.874, 0.6253], ["Ca", "2i", 0.2517, 0.3761, 0.1258], ["Ca", "2i", 0.3763, 0.1261, 0.2513], ["Ca", "2i", 0.3756, 0.7499, 0.1254], ["V", "1a", 0, 0, 0], ["V", "1b", 0, 0, 0.5], ["V", "1c", 0, 0.5, 0], ["V", "1d", 0.5, 0, 0], ["V", "1e", 0.5, 0.5, 0], ["V", "1f", 0.5, 0, 0.5], ["V", "1g", 0, 0.5, 0.5], ["V", "1h", 0.5, 0.5, 0.5], ["Si", "2i", 0.1247, 0.7499, 0.8754], ["Si", "2i", 0.125, 0.8757, 0.2509], ["Si", "2i", 0.2504, 0.1249, 0.8754], ["Si", "2i", 0.2499, 0.6251, 0.3752], ["Si", "2i", 0.3749, 0.6248, 0.7495], ["Si", "2i", 0.3755, 0.2503, 0.625], ["O", "2i", 0.0085, 0.2028, 0.1152], ["O", "2i", 0.0091, 0.3028, 0.8914], ["O", "2i", 0.0864, 0.7022, 0.6951], ["O", "2i", 0.0877, 0.8851, 0.3941], ["O", "2i", 0.1063, 0.6166, 0.4102], ["O", "2i", 0.1085, 0.9906, 0.697], ["O", "2i", 0.1162, 0.6078, 0.914], ["O", "2i", 0.118, 0.0106, 0.2067], ["O", "2i", 0.1944, 0.4908, 0.6067], ["O", "2i", 0.195, 0.2033, 0.5877], ["O", "2i", 0.2034, 0.5874, 0.1947], ["O", "2i", 0.2035, 0.1161, 0.009], ["O", "2i", 0.2956, 0.4906, 0.3837], ["O", "2i", 0.2974, 0.305, 0.9126], ["O", "2i", 0.305, 0.8925, 0.0084], ["O", "2i", 0.3054, 0.9117, 0.2972], ["O", "2i", 0.383, 0.5864, 0.8921], ["O", "2i", 0.3839, 0.2973, 0.4914], ["O", "2i", 0.3933, 0.8031, 0.5093], ["O", "2i", 0.3945, 0.0886, 0.8856], ["O", "2i", 0.41, 0.8033, 0.7945], ["O", "2i", 0.412, 0.1066, 0.615], ["O", "2i", 0.4904, 0.3836, 0.2943], ["O", "2i", 0.4905, 0.6081, 0.1963]], "relaxed_in": "r²SCAN+U (U = 1 eV on V)", "starting_structure": "a calculated one from the Materials Project"}, "values": {"magnetic_order": "ferromagnetic", "kind_of_order_is_decided_in_this_method": false, "net_moment_μB_per_formula_unit": 4.0, "magnetisation_T": 0.21, "site_moments_μB": {"V6": 1.56, "V3": 1.56, "V7": 1.56, "V8": 1.56, "V5": 1.56, "V4": 1.56, "V1": 1.56, "V2": 1.56}, "list_of_orders": [{"order": "spins opposed in all of the V2–V6 pairs at 5.22 Å, all of the V7–V8 pairs at 5.22 Å and all of the V1–V4 pairs at 5.22 Å", "energy_meV_per_magnetic_atom": -0.1}, {"order": "parallel spins", "energy_meV_per_magnetic_atom": 0}, {"order": "spins opposed in all of the V2–V6 pairs at 5.22 Å, all of the V7–V8 pairs at 5.22 Å and none of the V1–V4 pairs at 5.22 Å", "energy_meV_per_magnetic_atom": 0.0}]}, "ground_state": {"method": "r²SCAN+U", "program": "dft", "energy_above_hull_meV_per_atom": 0}, "notes_on_the_results": {"notes": ["By their coarse meshes of k-points, the list's energies can be several meV off.", "The lowest orders that were compared lie within 1 meV per magnetic atom of each other, so in this method the crystal would order only below about 10 K, if at all, unless other pairs of spins couple more strongly.", "The crystal's structure is within 0.1 Å of space group Ia-3d.", "The crystal's relaxation began in space group Ia-3d with 80 atoms in the primitive cell, and didn't keep that symmetry.", "The magnetic order is undecided, since the lowest states are too close to rank with confidence. One of them has opposed spins and no net moment, and the values are for another.", "No state is clearly lower than this one, of those found from 52 collinear starts. The list's distances and energies, per V, are from rougher runs with fewer k-points, on the structure relaxed from parallel spins. With the full k-points, and relaxed only where that promised a gain, the best other state lies 0.1 meV per V lower. That is so slight that parallel spins are shown by convention. The gap depends on the order: in r²SCAN+U and on the same k-points, another state, with opposed spins and no net moment, has a gap that is 0.13 eV wider. In the rougher runs, an opposed order at +0.6 meV per V has a gap in r²SCAN+U that is 0.18 eV wider than parallel spins'. The list leaves out further states, from +0.1 up.", "The electrons with a U may settle in several states, and this is the lowest that a search found in this cell. The orbitals with a U have less symmetry than the starting structure, and the atoms were free to follow. A run that starts from free atoms' orbitals, with high parallel spins, ends instead in a metal. That lies 34 meV per atom above the lowest state that a search of the orbitals finds, with both on a starting guess that a learned potential had relaxed and DFT hadn't."]}}